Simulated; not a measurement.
{"formula": "Hf2MnRh", "space_group": "P4/mmm", "property": "orbital make-up of the electronic states", "method": {"name": "r²SCAN, with Löwdin's projections of the states", "program": "our DFT code", "known_error": "In our tests on 61 crystals, our DFT code and VASP agreed within 0.05 eV on a centre and 1 point on a share nine times in ten, but another choice of orbitals often changes a share by 10 to 60% of itself, and typically moves a centre by 0.1 eV, or by 0.3 for an early metal's d and 0.7 for a metal's p."}, "notes": ["Our DFT code projects the states on free atoms' orbitals, made orthogonal by Löwdin's method, and our own script averages over energy, so counts and shares are approximate.", "A shell's centre is the mean energy of the middle 80% of its filled states, over all its element's atoms, and its marks are the means around their 10% and 90% points. Its count includes its share of the bonds, so a formally empty shell has one too.", "Energies are from the Fermi level, and states are counted down to −12 eV, or −17 for Hf 5d. A shell may have gaps between its marks, so its centre is a mean and needn't be a level. Weight in a distant band can pull a mark far out, and the centre too.", "Densities of states are of both spins, and are converged to about 5%, except beside narrow peaks and in dips. Those at the Fermi level are averaged over about 0.1 eV, so beside a steep edge they take in its tail.", "The rest of the states lies in shells that aren't named, such as most elements' outer s, or in no orbital, as between the atoms. Most metals' empty p shells aren't projected on, so their neighbours' counts and shares take in part of that weight.", "These states are calculated without spin–orbit coupling, which would split Hf 5d."], "caution": "The crystal's structure or ground state is in some doubt; see the notes after the results.", "values": {"filled_shells": {"Hf 5d": {"electrons_per_atom": 3.0, "centre_eV": -2.52, "lower_mark_eV": -4.6, "upper_mark_eV": -0.7}, "Mn 3d": {"electrons_per_atom": 6.0, "centre_eV": -1.09, "lower_mark_eV": -2.6, "upper_mark_eV": -0.5}, "Rh 4d": {"electrons_per_atom": 8.2, "centre_eV": -3.52, "lower_mark_eV": -4.7, "upper_mark_eV": -2.0}}, "states_at_the_fermi_level_per_eV_per_atom": 0.31, "mean_states_per_eV_per_atom_in_ranges_from_the_fermi_level": {"−1.5 to 0 eV": 1.22, "−0.3 to 0 eV": 0.45, "0 to 0.3 eV": 0.31, "0 to 1.5 eV": 0.65}, "shares_at_the_fermi_level_percent": {"Hf 5d": 32, "Mn 3d": 25, "Rh 4d": 19, "the rest": 24}, "states_at_the_fermi_level_per_eV_per_atom_of_its_element": {"Hf 5d": 0.2, "Mn 3d": 0.31, "Rh 4d": 0.24}}, "structure": {"cell": {"a": 4.498, "c": 3.237}, "sites": [["Hf", "2e", 0, 0.5, 0.5], ["Mn", "1a", 0, 0, 0], ["Rh", "1c", 0.5, 0.5, 0]], "relaxed_in": "r²SCAN", "starting_structure": "a calculated one from the Open Quantum Materials Database"}, "ground_state": {"method": "r²SCAN", "program": "our DFT code", "energy_above_hull_meV_per_atom": 59, "magnetic_order": "none"}, "notes_on_the_results": {"notes": ["Within 1.5 eV of the Fermi level the density of states, per eV and atom and averaged over about 0.1 eV, is highest (2.17) at −0.75 eV. It stays above half of that from −1.28 to −0.48 eV. Within 1.5 eV of the Fermi level it is lowest (0.30) at +0.05 eV.", "The remaining notes are on the crystal's structure and ground state.", "Another structure of this formula, one from OQMD in space group P4/mmm too but with its atoms arranged differently, lies 55 meV per atom below the crystal."]}, "run_times": {"this_property": ["Our DFT code, r²SCAN single point with density of states (4 atoms, 704 k-points, 4,500-point k-mesh for the density of states): 47 s on 4 vCPUs (Intel Xeon)."]}}